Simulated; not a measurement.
{"formula": "HfRhPdCu", "space_group": "Pmmm", "property": "relaxed structure and formation energy", "method": {"name": "r²SCAN", "program": "dft", "known_error": "On alloys and other crystals with few anions or none in our tests, it missed measured formation enthalpies by 0.05 eV per atom and volumes by 1.5% on average. Its competing phases and elements may have used any of our builds. Put on one zero, their energies agreed within 0.13 meV per atom in nine of ten, but about one magnetic run in fifty ended in another state."}, "notes": ["A learned potential took the relaxation's first steps, and DFT finished it. No distortion of lower symmetry was looked for, except any that an order of spins or orbitals brings, so the crystal may be unstable against one.", "The values with spin–orbit coupling rest on a further run, with no atom moved. All the others leave it out.", "The hull is built from a list of measured and predicted phases of these elements, in the same method. Most of those were relaxed by a learned potential and then loosely by DFT, which in a few left the potential's cell as it was.", "In our tests the cohesive energies of 22 transition metals missed by 0.4 eV per atom on average, and a compound carries its elements' errors in proportion.", "The states at the Fermi level are averaged over about 0.1 eV.", "The formation energy is relative to hcp Hf, fcc Rh, fcc Pd (ferromagnetic in r²SCAN, unlike the real metal; the moments lower that metal by about 10 meV per Pd atom) and fcc Cu.", "Our list of phases has no other structure of this formula, so none was compared."], "values": {"formation_energy_eV_per_atom": -0.703, "energy_above_hull_meV_per_atom": 0, "cohesive_energy_eV_per_atom": 5.65, "band_gap_eV": 0.0, "states_at_fermi_level_per_eV_per_atom": 0.17, "unenhanced_sommerfeld_coefficient_mJ_per_K2_per_mol_of_atoms": 0.39, "density_g_per_cm3": 12.62, "volume_Å3_per_atom": 14.85, "magnetic_order": "none", "formation_energy_with_spin_orbit_eV_per_atom": -0.705, "band_gap_with_spin_orbit_eV": 0.0, "states_at_fermi_level_with_spin_orbit_per_eV_per_atom": 0.17, "dimensions_of_bonding": 3, "is_polar": false, "nearest_neighbours_Å": {"Hf–Rh": 2.68, "Pd–Cu": 2.68}, "neighbours": {"Hf": "4 Rh at 2.68 Å, 4 Pd at 2.77 Å and 4 Cu at 2.86 Å [cuboctahedron]", "Rh": "4 Hf at 2.68 Å, 4 Cu at 2.77 Å and 4 Pd at 2.86 Å [cuboctahedron]", "Pd": "4 Cu at 2.68 Å, 4 Hf at 2.77 Å and 4 Rh at 2.86 Å [cuboctahedron]", "Cu": "4 Pd at 2.68 Å, 4 Rh at 2.77 Å and 4 Hf at 2.86 Å [cuboctahedron]"}, "shortest_distances_of_other_pairs_Å": {"Hf–Hf": 3.65, "Rh–Rh": 3.65, "Pd–Pd": 3.65, "Cu–Cu": 3.65}, "lowest_mixture_of_other_formulas": [{"formula": "Hf3Rh5", "space_group": "Pbam", "share_of_atoms": 0.4, "formation_energy_eV_per_atom": -0.945, "structure_is_from": "the Materials Project"}, {"formula": "HfPd3", "space_group": "P6_3/mmc", "share_of_atoms": 0.3, "formation_energy_eV_per_atom": -0.881, "structure_is_from": "the Materials Project"}, {"formula": "HfPdCu4", "space_group": "F-43m", "share_of_atoms": 0.15, "formation_energy_eV_per_atom": -0.333, "structure_is_from": "OQMD"}, {"formula": "Cu", "share_of_atoms": 0.15}], "energy_above_that_mixture_meV_per_atom": -11}, "structure": {"cell": {"a": 3.649, "b": 3.918, "c": 4.156}, "sites": [["Hf", "1a", 0, 0, 0], ["Rh", "1f", 0.5, 0.5, 0], ["Pd", "1d", 0.5, 0, 0.5], ["Cu", "1g", 0, 0.5, 0.5]], "relaxed_in": "r²SCAN", "before_relaxation": {"source": "a calculated one from the Alexandria database", "space_group": "Pmmm", "cell": {"a": 3.685, "b": 3.935, "c": 4.209}, "sites": [["Hf", "1a", 0, 0, 0], ["Rh", "1f", 0.5, 0.5, 0], ["Pd", "1d", 0.5, 0, 0.5], ["Cu", "1g", 0, 0.5, 0.5]]}}, "notes_on_the_results": {"notes": ["The relaxed crystal is itself among the listed phases, one from Alexandria.", "No lower state came from starting with parallel spins.", "Its electrons could fill whole bands, but these overlap the next by at least 1.32 eV."]}, "run_times": {"relaxation_and_ground_state": ["The learned potential PET-MAD, first guess at the structure, which DFT may not use (4 atoms): 13 s on 4 vCPUs (AMD EPYC).", "r²SCAN single point, 4 runs (4 atoms): from 6 s (504 k-points, light settings) to 11 s (504 k-points, spin-polarised, light settings) on 4 vCPUs (AMD EPYC), summing to 34 s.", "r²SCAN relaxation (4 atoms, 640 k-points, 5 steps): 16 s on 4 vCPUs (AMD EPYC).", "r²SCAN relaxation (4 atoms, 3,432 k-points, 5 steps): 19 s on 16 vCPUs (AMD EPYC).", "r²SCAN single point with band energies (4 atoms, 720 k-points, bands at 564 k-points): 17 s on 4 vCPUs (AMD EPYC).", "r²SCAN single point with density of states (4 atoms, 2,662 k-points): 26 s on 4 vCPUs (AMD EPYC).", "r²SCAN+SOC single point with density of states (4 atoms, 2,662 k-points): 35 s on 16 vCPUs (AMD EPYC).", "Together these used 21 vCPU-minutes."]}}